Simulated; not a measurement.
{"formula": "RbCaMnI5", "space_group": "C2/c", "property": "magnetic ground state among collinear orders", "method": {"name": "r²SCAN+U+rVV10 (U = 1.7 eV on Mn)", "program": "dft", "known_error": "On oxides and halides with a U in our tests, it told rightly whether a magnet has a net moment or is an antiferromagnet in 158 of 184, missed measured ordered moments by 0.3 μB on average, and gave an order to 10 of 11 that really have none. Its competing phases and elements may have used any of our builds. Put on one zero, their energies agreed within 0.13 meV per atom in nine of ten, but about one magnetic run in fifty ended in another state."}, "notes": ["The moments are spins alone, and a site's is that within a sphere whose radius is about 0.4 of its atom's shortest bond.", "The values with spin–orbit coupling rest on a further run, with no atom moved and the spins started along c. All the others leave it out.", "In our tests on five chlorides and bromides, the gap in r²SCAN with a U was up to 1.5 eV too narrow.", "With spin–orbit coupling a gap in r²SCAN+U+rVV10 is usually too narrow, so it needn't be nearer the real one than the gap without."], "caution": "Some of these results are doubtful; see the notes after them.", "values": {"magnetic_order": "antiferromagnetic", "kind_of_order_is_decided_in_this_method": false, "net_moment_μB_per_formula_unit": 0.0, "site_moments_μB": {"Mn": [4.52, -4.52]}, "with_spin_orbit": {"sizes_of_spin_moments_μB": {"Mn": 4.52}}, "without_it_on_the_same_k_points": {"sizes_of_spin_moments_μB": {"Mn": 4.52}}, "list_of_orders": [{"order": "the ground state's order (spins opposed in all of the Mn–Mn pairs at 6.16 Å and none at 7.39 Å)", "energy_meV_per_magnetic_atom": -0.5}, {"order": "spins opposed in half of the Mn–Mn pairs at 6.16 Å and half at 7.39 Å", "energy_meV_per_magnetic_atom": -0.4}, {"order": "spins opposed in none of the Mn–Mn pairs at 6.16 Å and all at 7.39 Å", "energy_meV_per_magnetic_atom": -0.4}, {"order": "spins opposed in half of the Mn–Mn pairs at 6.16 Å and none at 7.39 Å", "energy_meV_per_magnetic_atom": -0.4}, {"order": "parallel spins", "energy_meV_per_magnetic_atom": 0}]}, "structure": {"cell": {"a": 10.158, "b": 13.486, "c": 10.994, "beta": 112.45}, "sites": [["Rb", "4e", 0, 0.3555, 0.25], ["Ca", "4a", 0, 0, 0], ["Mn", "4e", 0, 0.6831, 0.25], ["I", "4e", 0, 0.0898, 0.25], ["I", "8f", 0.1279, 0.2083, 0.619], ["I", "8f", 0.1833, 0.4292, 0.9513]], "relaxed_in": "r²SCAN+U+rVV10 (U = 1.7 eV on Mn)", "starting_structure": "a calculated one from the Alexandria database"}, "ground_state": {"method": "r²SCAN+U+rVV10", "program": "dft", "energy_above_hull_meV_per_atom": 57}, "notes_on_the_results": {"notes": ["By their coarse meshes of k-points, the list's energies can be several meV off.", "The lowest orders that were compared lie within 1 meV per magnetic atom of each other, so in this method the crystal would order only below about 10 K, if at all, unless other pairs of spins couple more strongly.", "The magnetic order is undecided, since the lowest states are too close to rank with confidence. One of them has a net moment of 5.0 μB per formula unit, and the values are for another. Spins are opposed in all of the Mn–Mn pairs at 6.16 Å and in none at 7.39 Å. The spins form alternating (100) layers, 4.7 Å apart. With its spins parallel, the net moment is 5.00 μB per formula unit, which counts the spin outside the spheres too.", "This is the lowest state found from nine collinear starts. The list's distances and energies, per Mn, are from rougher runs with fewer k-points, on the structure relaxed from parallel spins. With the full k-points, and relaxed only where that promised a gain, this state lies 0.5 meV per Mn below parallel spins. Relaxing this order promised next to no gain, so its structure is the one to which the parallel start relaxed. The gap depends on the order: in r²SCAN+U+rVV10 and on the same k-points, another state, with a net moment of 5.0 μB per formula unit, has a gap that is 0.18 eV narrower. The list leaves out further states, from −0.3 up.", "The ground state's band edges weren't searched for again with spin–orbit coupling, so its gap with that may be too wide."]}}